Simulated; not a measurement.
{"formula": "TlAgHgF6", "space_group": "P4_2nm", "property": "electric field gradients and quadrupole couplings", "method": {"name": "r²SCAN", "program": "dft", "known_error": "These runs use's own PAW data, which differ from the ground state's."}, "notes": ["The gradients are for atoms at rest. Vzz is the tensor's principal value of largest size. A coupling is the size of eQVzz/h, for the isotope's tabulated quadrupole moment Q (Stone, IAEA, INDC(NDS)-0833, 2021). A site's number counts its element's sites in the structure's order.", "Spin–orbit coupling is left out, which can move the gradients at and beside Tl and Hg. In our tests it moved some heavy elements' by next to nothing, and Bi's in Bi₂Se₃ by over half.", "We haven't compared a gradient at Tl and Hg with measurement, so the known error doesn't cover it.", "The remaining notes are on the crystal's structure and ground state.", "r²SCAN puts Cu's and Ag's filled d levels too high, so such a compound's gap is typically 1 to 2 eV too narrow, and can close."], "caution": "Some of these results are doubtful; see the notes after them.", "values": {"sites": {"Tl": {"Vzz_1e21_V_per_m2": 12.2, "asymmetry": 0.14}, "Ag": {"Vzz_1e21_V_per_m2": 3.23, "asymmetry": 0.29}, "Hg": {"Vzz_1e21_V_per_m2": 11.2, "asymmetry": 0.16, "Vzz_axis": "at right angles to c", "isotope": "201Hg", "quadrupole_coupling_size_MHz": 105, "highest_NQR_line_MHz": 52.8}, "F1": {"Vzz_1e21_V_per_m2": -9.35, "asymmetry": 0.67}, "F2": {"Vzz_1e21_V_per_m2": 11.0, "asymmetry": 0.71}, "F3": {"Vzz_1e21_V_per_m2": 11.4, "asymmetry": 0.61}}}, "structure": {"cell": {"a": 5.234, "c": 10.916}, "sites": [["Tl", "2a", 0, 0, 0], ["Ag", "2a", 0, 0, 0.3339], ["Hg", "2a", 0, 0, 0.6684], ["F", "4c", 0.1846, 0.1846, 0.8427], ["F", "4c", 0.1956, 0.1956, 0.1512], ["F", "4c", 0.2079, 0.2079, 0.5078]], "relaxed_in": "r²SCAN", "starting_structure": "a calculated one from the Alexandria database"}, "ground_state": {"method": "r²SCAN", "program": "dft", "energy_above_hull_meV_per_atom": 41, "magnetic_order": "none"}, "notes_on_the_results": {"notes": ["At Tl, Ag, F1, F2 and F3, a coarser mesh of k-points may change the gradient by up to a quarter, or by 0.04 × 10²¹ V/m² where it is small."]}, "run_times": {"this_property": ["r²SCAN single point with electric field gradients (18 atoms, 576 k-points): 54 s on 4 vCPUs (Intel Xeon).", "r²SCAN single point with electric field gradients on a coarser k-mesh as a check (18 atoms, 294 k-points): 44 s on 4 vCPUs (Intel Xeon).", "Together these used 6.5 vCPU-minutes."]}}